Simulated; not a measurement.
{"formula": "MnZn13", "space_group": "C2/m", "property": "relaxed structure and formation energy", "method": {"name": "r²SCAN", "program": "dft", "known_error": "On magnetic metals in our tests, it missed measured formation enthalpies by 0.08 eV per atom and volumes by 2% on average. Its competing phases and elements may have used any of our builds. Put on one zero, their energies agreed within 0.13 meV per atom in nine of ten, but about one magnetic run in fifty ended in another state."}, "notes": ["The hull is built from a list of measured and predicted phases of these elements, in the same method. Most of those were relaxed by a learned potential and then loosely by DFT, which in a few left the potential's cell as it was.", "In our tests the cohesive energies of 22 transition metals missed by 0.4 eV per atom on average, and a compound carries its elements' errors in proportion.", "The states at the Fermi level are averaged over about 0.1 eV.", "A label such as Zn1 counts that element's sites, in the structure's order.", "The formation energy is relative to antiferromagnetic δ-Mn (lower in r²SCAN than its usual form) and hcp Zn.", "r²SCAN can give a metal moments that are too large, or that the real one lacks, and can choose the wrong order."], "values": {"formation_energy_eV_per_atom": 0.035, "energy_above_hull_meV_per_atom": 64, "cohesive_energy_eV_per_atom": 1.56, "band_gap_eV": 0.0, "states_at_fermi_level_per_eV_per_atom": 0.23, "unenhanced_sommerfeld_coefficient_mJ_per_K2_per_mol_of_atoms": 0.55, "density_g_per_cm3": 7.29, "volume_Å3_per_atom": 14.72, "magnetic_order": "antiferromagnetic", "kind_of_order_is_decided_in_this_method": true, "net_moment_μB_per_formula_unit": 0.0, "dimensions_of_bonding": 3, "is_polar": false, "nearest_neighbours_Å": {"Zn–Zn": 2.55, "Mn–Zn": 2.75}, "neighbours": {"Mn": "12 Zn at 2.75 to 2.95 Å [distorted icosahedron]", "Zn1": "10 Zn (4 at 2.55, 4 at 2.62 and 2 at 2.74 Å) and 2 Mn at 2.95 Å [icosahedron]", "Zn2": "10 Zn at 2.62 to 2.98 Å and 1 Mn at 2.75 Å", "Zn3": "10 Zn at 2.56 to 2.84 Å", "Zn4": "10 Zn at 2.60 to 2.98 Å and 1 Mn at 2.85 Å", "Zn5": "10 Zn at 2.55 to 2.98 Å and 1 Mn at 2.88 Å"}, "lowest_mixture_of_other_formulas": [{"formula": "Zn", "share_of_atoms": 0.714}, {"formula": "MnZn3", "space_group": "Pm-3m", "share_of_atoms": 0.286, "formation_energy_eV_per_atom": -0.101, "structure_is_from": "the Materials Project"}], "energy_above_that_mixture_meV_per_atom": 64}, "structure": {"cell": {"a": 10.474, "b": 6.969, "c": 5.891, "beta": 106.5}, "sites": [["Mn", "2a", 0, 0, 0], ["Zn", "2c", 0, 0, 0.5], ["Zn", "4i", 0.2309, 0, 0.3691], ["Zn", "4i", 0.3859, 0, 0.0438], ["Zn", "8j", 0.0798, 0.3086, 0.3275], ["Zn", "8j", 0.1829, 0.1903, 0.7907]], "relaxed_in": "r²SCAN", "before_relaxation": {"source": "a calculated one from the Alexandria database", "space_group": "C2/m", "cell": {"a": 11.325, "b": 7.204, "c": 5.334, "beta": 102.31}, "sites": [["Mn", "2a", 0, 0, 0], ["Zn", "2c", 0, 0, 0.5], ["Zn", "4i", 0.2195, 0, 0.3266], ["Zn", "4i", 0.4038, 0, 0.1022], ["Zn", "8j", 0.0971, 0.3117, 0.3294], ["Zn", "8j", 0.1742, 0.1771, 0.813]]}}, "notes_on_the_results": {"notes": ["DFT reaches this structure both by itself and after a learned potential has taken the relaxation's first steps. No distortion of lower symmetry was looked for, except any that an order of spins or orbitals brings, so the crystal may be unstable against one.", "Another structure of this formula, one from the Materials Project in space group C2/m too but with its atoms arranged differently, lies 51 meV per atom below the crystal. That structure has a formation energy of −0.017 eV per atom and 14.3 Å³ per atom, and is listed with 14 atoms in its primitive cell. On its own mesh of k-points, that structure's gap is zero in r²SCAN."]}, "run_times": {"relaxation_and_ground_state": ["The learned potential PET-OMat, first guess at the structure, which DFT may not use (14 atoms): 13 s on 4 vCPUs (AMD EPYC).", "r²SCAN single point, 2 runs (14 atoms, 50 k-points, spin-polarised): 19 s each on 4 vCPUs (Intel Xeon).", "r²SCAN single point, 38 runs (spin-polarised): from 14 s (14 atoms, 216 k-points, light settings) to 2.3 min (28 atoms, 240 k-points) on 16 vCPUs (Intel Xeon), summing to 29 min.", "r²SCAN relaxation, 17 runs (spin-polarised): from 21 s (14 atoms, 75 k-points, 5 steps) to 7.0 min (28 atoms, 240 k-points, 10 steps) on 16 vCPUs (Intel Xeon), summing to 49 min.", "r²SCAN single point with band energies (28 atoms, 240 k-points, bands at 319 k-points, spin-polarised): 2.8 min on 16 vCPUs (Intel Xeon).", "Together these used 22 vCPU-hours."]}}